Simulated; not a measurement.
{"formula": "Rh3In2Se2", "space_group": "R-3m", "property": "Bader charges", "method": {"name": "r²SCAN, with Bader's analysis of the density", "program": "our DFT code", "known_error": "In our tests on over 100 crystals, our DFT code's and VASP's mean charges of an element differed by 0.01 e in the median, and by about 0.3 e at most, in perchlorates, where our DFT code's match a calculation with all the electrons."}, "notes": ["A Bader charge is not an oxidation state: in a salt it's usually smaller, and in an alloy it also counts how the atoms share the space.", "Our own script averages the atoms' charges, and gives any maximum of the density on a bond between two like atoms of a non-metal or metalloid to those atoms.", "Electrons between the atoms, as in an electride, count as an atom's unless the density has a maximum there."], "values": {"mean_charges_e": {"Rh": -0.28, "In": 0.83, "Se": -0.41}, "mean_basin_volumes_Å3": {"Rh": 17.5, "In": 18.0, "Se": 21.4}}, "structure": {"cell": {"a": 5.677, "c": 14.122}, "sites": [["Rh", "9d", 0.5, 0, 0.5], ["In", "3a", 0, 0, 0], ["In", "3b", 0, 0, 0.5], ["Se", "6c", 0, 0, 0.2902]], "relaxed_in": "r²SCAN", "starting_structure": "a calculated one, made by putting other elements into a structure from the Materials Project or the Crystallography Open Database and relaxing it with the learned potential PET-OMat"}, "ground_state": {"method": "r²SCAN", "program": "our DFT code", "energy_above_hull_meV_per_atom": 7, "magnetic_order": "none"}, "run_times": {"this_property": ["Our DFT code, r²SCAN single point with Bader charges (7 atoms, 9×9×9 k-mesh): 21 s on 4 vCPUs (AMD EPYC)."]}}